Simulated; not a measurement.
{"formula": "Sc2IrAuGa4", "space_group": "Amm2", "property": "electric field gradients and quadrupole couplings", "method": {"name": "r²SCAN", "program": "dft", "known_error": "These runs use's own PAW data, which differ from the ground state's."}, "notes": ["The gradients are for atoms at rest. Vzz is the tensor's principal value of largest size. A coupling is the size of eQVzz/h, for the isotope's tabulated quadrupole moment Q (Stone, IAEA, INDC(NDS)-0833, 2021). A site's number counts its element's sites in the structure's order.", "Spin–orbit coupling is left out, which can move the gradients at and beside Ir and Au. In our tests it moved some heavy elements' by next to nothing, and Bi's in Bi₂Se₃ by over half."], "caution": "Some of these results are doubtful; see the notes after them.", "structure": {"cell": {"a": 6.588, "b": 4.231, "c": 9.805}, "sites": [["Sc", "2a", 0, 0, 0], ["Sc", "2b", 0.5, 0, 0.1678], ["Ir", "2a", 0, 0, 0.2858], ["Au", "2b", 0.5, 0, 0.8789], ["Ga", "4c", 0.1958, 0, 0.7093], ["Ga", "4c", 0.2936, 0, 0.4536]], "relaxed_in": "r²SCAN", "starting_structure": "a calculated one from the Open Quantum Materials Database"}, "values": {"sites": {"Sc1": {"Vzz_1e21_V_per_m2": -4.27, "asymmetry": 0.91, "isotope": "45Sc", "quadrupole_coupling_size_MHz": 22.7, "highest_NQR_line_MHz": 4.44}, "Sc2": {"Vzz_1e21_V_per_m2": -1.59, "asymmetry": 0.69, "isotope": "45Sc", "quadrupole_coupling_size_MHz": 8.44, "highest_NQR_line_MHz": 1.72}, "Ir": {"Vzz_1e21_V_per_m2": 12.1, "asymmetry": 0.06, "isotope": "191Ir", "quadrupole_coupling_size_MHz": 239, "highest_NQR_line_MHz": 120}, "Au": {"Vzz_1e21_V_per_m2": 16.6, "asymmetry": 0.38, "Vzz_axis": "along a", "isotope": "197Au", "quadrupole_coupling_size_MHz": 219, "highest_NQR_line_MHz": 112}, "Ga1": {"Vzz_1e21_V_per_m2": 6.56, "asymmetry": 0.6, "isotope": "69Ga", "quadrupole_coupling_size_MHz": 27.1, "highest_NQR_line_MHz": 14.4}, "Ga2": {"Vzz_1e21_V_per_m2": -3.59, "asymmetry": 0.29, "isotope": "69Ga", "quadrupole_coupling_size_MHz": 14.8, "highest_NQR_line_MHz": 7.53}}}, "ground_state": {"method": "r²SCAN", "program": "dft", "energy_above_hull_meV_per_atom": 20, "magnetic_order": "none"}, "notes_on_the_results": {"notes": ["By Löwdin's projections in the DFT code, Au's d orbitals hold 9.49 electrons, and dxy + dx²−y² − (dxz + dyz)/2 − dz² is 0.00, with z along the axis of Vzz. These counts move charge from anions to cations, so they compare only between sites with like neighbours, and to about 0.03 electron. A positive imbalance makes Vzz more positive, but uneven p orbitals, which aren't counted, often outweigh it.", "The gradient at Au is less sure than the known error says. Those of linear gold(I) were 11 to 38% too small, and those of square-planar gold(III) up to 1.9 mm/s off, most of all where the measured one is near zero.", "The gradient at Ir is less sure than the known error says.", "At Sc1, Sc2, Ir, Ga1 and Ga2, a coarser mesh of k-points may change the gradient by up to a quarter, or by 0.04 × 10²¹ V/m² where it is small.", "Where the asymmetry is near 1, Vzz's sign and axis say little."]}, "run_times": {"this_property": ["r²SCAN single point with electric field gradients (8 atoms, 3,000 k-points): 72 s on 4 vCPUs (Intel Xeon).", "r²SCAN single point with electric field gradients on a coarser k-mesh as a check (8 atoms, 1,350 k-points): 2.1 min on 4 vCPUs (Intel Xeon).", "r²SCAN single point (8 atoms, 648 k-points): 50 s on 4 vCPUs (AMD EPYC).", "Together these used 17 vCPU-minutes."]}}